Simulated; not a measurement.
{"formula": "CaScBO4", "space_group": "P2_1/m", "property": "Bader charges", "method": {"name": "r²SCAN, with Bader's analysis of the density", "program": "our DFT code", "known_error": "In our tests on over 100 crystals, our DFT code's and VASP's mean charges of an element differed by 0.01 e in the median, and by about 0.3 e at most, in perchlorates, where our DFT code's match a calculation with all the electrons."}, "notes": ["A Bader charge is not an oxidation state: in a salt it's usually smaller, and in an alloy it also counts how the atoms share the space.", "Our own script averages the atoms' charges, and gives any maximum of the density on a bond between two like atoms of a non-metal or metalloid to those atoms.", "The remaining notes are on the crystal's structure and ground state.", "The gap in r²SCAN is typically 20 to 30% too narrow, by our tests."], "values": {"mean_charges_e": {"Ca": 1.62, "Sc": 2.08, "B": 2.41, "O": -1.53}, "mean_basin_volumes_Å3": {"Ca": 11.6, "Sc": 8.3, "B": 1.2, "O": 12.9}}, "structure": {"cell": {"a": 4.837, "b": 5.055, "c": 6.23, "beta": 107.66}, "sites": [["Ca", "2e", 0.2092, 0.25, 0.4267], ["Sc", "2e", 0.2868, 0.25, 0.9574], ["B", "2e", 0.7339, 0.25, 0.8149], ["O", "2e", 0.9101, 0.25, 0.0542], ["O", "2e", 0.9231, 0.25, 0.6681], ["O", "4f", 0.4656, 0.5197, 0.2262]], "relaxed_in": "r²SCAN", "starting_structure": "a calculated one from the Alexandria database"}, "ground_state": {"method": "r²SCAN", "program": "our DFT code", "energy_above_hull_meV_per_atom": 86, "magnetic_order": "none"}, "notes_on_the_results": {"notes": ["The remaining notes are on the crystal's structure and ground state.", "The crystal lies 86 meV per atom above another structure of this formula, a measured one (COD 7044319) in space group Pnma."]}, "run_times": {"this_property": ["Our DFT code, r²SCAN single point with Bader charges (14 atoms, 240 k-points): 63 s on 4 vCPUs (Intel Xeon)."]}}